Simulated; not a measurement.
{"formula": "Y2InAl2", "space_group": "Cmmm", "property": "optical response and colour of a metal", "method": {"name": "r²SCAN", "program": "dft", "known_error": "In our tests on 21 metals, its reflectance near 633 nm missed the measured one by 4 percentage points in the median, but by 19 to 28 in copper, TiN and AuAl₂, and in an earlier test by 38 in VN."}, "notes": ["The spectrum is that of independent particles, without local fields or spin–orbit coupling. The free electrons' damping isn't calculated, but taken as 0.1 eV. The transitions between bands are smeared by 0.1 eV, and their lifetimes, which would smooth peaks and dips, are left out.", "A reflectance is a flat surface's at normal incidence, and the colour is that of its mirror reflection in daylight. They and ε are means over polarisations. The film is free-standing and has that mean ε, and the sunlight is AM1.5G. The sphere is far smaller than the wavelength, and a value for a range is a mean over photon energy. The dip is the lowest clear local minimum from 390 to 750 nm, and its place is only rough.", "The lowest plasmon is taken as the first energy at which ε₁ rises through zero with an ε₂ under 2, or under 5 if that zero is sharp. The strongest peak of energy loss can lie far higher. Over 8 eV ε₁ often grazes zero, so the plasmon can be many eV wide, and another zero could have counted. Its energy hasn't been tested against measurement."], "values": {"unscreened_plasma_energy_of_free_electrons_eV": 3.54, "least_unscreened_plasma_energy_over_polarisations_eV": 3.13, "polarisation_of_plasmon_and_onset": "along c", "lowest_plasmon_eV": 13.65, "interband_onset_eV": null, "reflectance_percent": {"450 nm": 54, "550 nm": 52, "633 nm": 55, "650 nm": 56}, "permittivity_at_633_nm": {"ε1": 0.92, "ε2": 24}, "dip_in_reflectance": {"wavelength_nm": 520, "reflectance_percent": 51}, "interband_ε2": {"0.5 eV": 39, "0.75 eV": 21, "1 eV": 17, "1.25 eV": 22, "1.5 eV": 24, "2 eV": 23, "3 eV": 18, "5 eV": 7.1}, "colour_CIELAB": {"L*": 78, "a*": 3, "b*": -1, "C*": 4}, "sunlight_absorbed_by_an_opaque_piece_percent": 45, "daylight_through_a_10_nm_film_percent": 22, "width_of_hyperbolic_range_eV": 0.0, "absorption_of_a_small_sphere_in_water_um2_per_um3": {"400 to 700 nm": 12, "700 to 1350 nm": 4.7}, "mean_interband_ε2_from_800_to_2500_nm": 22}, "structure": {"cell": {"a": 4.522, "b": 14.492, "c": 3.522}, "sites": [["Y", "4i", 0, 0.1216, 0], ["In", "2c", 0.5, 0, 0.5], ["Al", "4j", 0, 0.2974, 0.5]], "relaxed_in": "r²SCAN", "starting_structure": "a calculated one from the Alexandria database"}, "ground_state": {"method": "r²SCAN", "program": "dft", "energy_above_hull_meV_per_atom": 28, "magnetic_order": "none"}, "notes_on_the_results": {"notes": ["The free electrons' plasma energy is 3.54 eV (3.1 along a, 3.2 along b and 4.2 along c). The plasmon is given for light polarised along c, where the crystal conducts best. That polarisation's ε₁ first rises through zero at 0.91 eV, but with an ε₂ of 18 that is too damped to count as a plasmon. The lowest zero that is sharp, or has little loss, is the plasmon at 13.65 eV.", "Up to 8 eV, the mean ε₂ of the transitions between bands has a local peak of 29 at 1.7 eV. For light polarised along c, the ε₂ of the transitions between bands is already over 1 at 0.3 eV, the lowest energy that is looked at, so no onset is given. A clear window, in which it stays under 1 just above the plasmon, is looked for only where the plasmon lies under 5 eV.", "At 633 nm, by axis, ε is 5.4 + 17i along a, 3.5 + 25i along b and −6.1 + 29i along c. Depending on the polarisation, it reflects 47% along a, 55% along b and 63% along c, a contrast of 16 points.", "The absorption of a small sphere of it in water has no strong, clear peak between 0.5 and 5 eV, but rises to 76 μm² per μm³ by 5 eV. The sphere's plasmon needs ε₁ near −3.5 and a small ε₂.", "From 1.80 eV to 3.21 eV, ε₁ is negative for one polarisation and positive for another, and that is the widest of several such stretches. But to count as hyperbolic it has to be larger in size than ε₂ in both, and no such range is 0.05 eV wide. Within that stretch it comes nearest at 2.04 eV, where ε is 5.3 + 18i along a, 2.9 + 23i along b and −5.7 + 25i along c."]}, "run_times": {"this_property": ["r²SCAN single point with independent-particle optics (5 atoms, 480 k-points, 120-point k-mesh for the optics, 65 bands, k·p interpolation between the k-points): 49 s on 4 vCPUs (AMD EPYC)."]}}